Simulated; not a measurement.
{"formula": "YTiSn", "space_group": "P4/nmm", "property": "optical response and colour of a metal", "method": {"name": "r²SCAN", "program": "dft", "known_error": "In our tests on 21 metals, its reflectance near 633 nm missed the measured one by 4 percentage points in the median, but by 19 to 28 in copper, TiN and AuAl₂, and in an earlier test by 38 in VN."}, "notes": ["The spectrum is that of independent particles, without local fields or spin–orbit coupling. The free electrons' damping isn't calculated, but taken as 0.1 eV. The transitions between bands are smeared by 0.1 eV, and their lifetimes, which would smooth peaks and dips, are left out.", "A reflectance is a flat surface's at normal incidence, and the colour is that of its mirror reflection in daylight. They and ε are means over polarisations. The film is free-standing and has that mean ε, and the sunlight is AM1.5G. The sphere is far smaller than the wavelength, and a value for a range is a mean over photon energy.", "These are the figures of the magnetic order that is given, and can change much with that order. The plasma energy and colour can be far off if the moments are false.", "The lowest plasmon is taken as the first energy at which ε₁ rises through zero with an ε₂ under 2, or under 5 if that zero is sharp. The strongest peak of energy loss can lie far higher. Over 8 eV ε₁ often grazes zero, so the plasmon can be many eV wide, and another zero could have counted. Its energy hasn't been tested against measurement.", "The remaining notes are on the crystal's structure and ground state.", "r²SCAN can give a metal moments that are too large, or that the real one lacks, and can choose the wrong order."], "values": {"unscreened_plasma_energy_of_free_electrons_eV": 2.6, "least_unscreened_plasma_energy_over_polarisations_eV": 1.66, "polarisation_of_plasmon_and_onset": "across c", "lowest_plasmon_eV": 14.42, "interband_onset_eV": null, "reflectance_percent": {"450 nm": 46, "550 nm": 50, "633 nm": 48, "650 nm": 48}, "permittivity_at_633_nm": {"ε1": 5.3, "ε2": 18}, "interband_ε2": {"0.5 eV": 16, "0.75 eV": 16, "1 eV": 20, "1.25 eV": 23, "1.5 eV": 17, "2 eV": 17, "3 eV": 9.2, "5 eV": 7.4}, "colour_CIELAB": {"L*": 76, "a*": -5, "b*": 3, "C*": 6}, "sunlight_absorbed_by_an_opaque_piece_percent": 52, "daylight_through_a_10_nm_film_percent": 25, "width_of_hyperbolic_range_eV": 0.0, "absorption_of_a_small_sphere_in_water_um2_per_um3": {"400 to 700 nm": 17, "700 to 1350 nm": 5.2}, "mean_interband_ε2_from_800_to_2500_nm": 19}, "structure": {"origin_choice": 2, "cell": {"a": 4.253, "c": 8.025}, "sites": [["Y", "2c", 0.25, 0.25, 0.3448], ["Ti", "2a", 0.75, 0.25, 0], ["Sn", "2c", 0.25, 0.25, 0.7526]], "relaxed_in": "r²SCAN", "starting_structure": "a guess, made by putting other elements into another crystal's structure, and relaxing or resizing it with learned potentials"}, "ground_state": {"method": "r²SCAN", "program": "dft", "energy_above_hull_meV_per_atom": 0, "magnetic_order": "ferromagnetic"}, "notes_on_the_results": {"notes": ["The free electrons' plasma energy is 2.60 eV (3.0 across c and 1.7 along c). The plasmon is given for light polarised across c, where the crystal conducts best. That polarisation's ε₁ first rises through zero at 0.58 eV, but with an ε₂ of 21 that is too damped to count as a plasmon. The lowest zero that is sharp, or has little loss, is the plasmon at 14.42 eV.", "Up to 8 eV, the mean ε₂ of the transitions between bands has local peaks of 23 at 1.2 eV and 10 at 6.4 eV. For light polarised across c, the ε₂ of the transitions between bands is already over 1 at 0.3 eV, the lowest energy that is looked at, so no onset is given. A clear window, in which it stays under 1 just above the plasmon, is looked for only where the plasmon lies under 5 eV.", "At 633 nm, depending on the polarisation, it reflects 50% across c and 44% along c, a contrast of 6 points.", "The absorption of a small sphere of it in water has no strong, clear peak between 0.5 and 5 eV, but rises to 47 μm² per μm³ by 5 eV. The sphere's plasmon needs ε₁ near −3.5 and a small ε₂.", "From 2.57 eV to 3.08 eV, ε₁ is negative for one polarisation and positive for another, and that is the widest of several such stretches. But to count as hyperbolic it has to be larger in size than ε₂ in both, and no such range is 0.05 eV wide. Within that stretch it comes nearest at 2.95 eV, where ε is −1.2 + 9.9i across c and 1.1 + 9.0i along c."]}, "run_times": {"this_property": ["r²SCAN single point with independent-particle optics (6 atoms, 576 k-points, 100 bands, k·p interpolation between the k-points, spin-polarised): 94 s on 4 vCPUs (AMD EPYC)."]}}